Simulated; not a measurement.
{"formula": "In4Sn3O12", "space_group": "P1", "property": "Mössbauer parameters", "of": {"nucleus": "119Sn"}, "method": {"name": "r²SCAN", "program": "dft", "known_error": "In our tests its isomer shifts missed 27 measured ones by 0.12 mm/s on average, and its splittings were typically a quarter off, and too large for tin(II)."}, "notes": ["The parameters are for atoms at rest. Velocities are for the γ ray of 23.87 keV. The splitting has the sign of eQVzz, for the excited level's tabulated quadrupole moment Q of −132 mb (Stone, IAEA, INDC(NDS)-0833, 2021). A site's number counts its element's sites in the structure's order.", "The isomer shift is against CaSnO₃ or SnO₂, from the density at the nucleus by a straight line that is fitted to the measured shifts of 27 sites. How well it ranks similar crystals hasn't been tested.", "Spin–orbit coupling is left out, which can move the gradients at and beside In and Sn. In our tests it moved some heavy elements' by next to nothing, and Bi's in Bi₂Se₃ by over half.", "The remaining notes are on the crystal's structure and ground state.", "The gap of an oxide of Zn, Cd, In or tetravalent Sn in r²SCAN is often half the real one."], "structure": {"cell": {"a": 6.184, "b": 6.242, "c": 6.273, "alpha": 99.47, "beta": 99.46, "gamma": 99.46}, "sites": [["In", "1a", 0, 0, 0], ["In", "1a", 0.0924, 0.5525, 0.2547], ["In", "1a", 0.5343, 0.2897, 0.18], ["In", "1a", 0.7058, 0.8153, 0.4666], ["Sn", "1a", 0.2558, 0.0831, 0.5444], ["Sn", "1a", 0.3968, 0.6902, 0.8627], ["Sn", "1a", 0.7922, 0.3746, 0.7243], ["O", "1a", 0.0781, 0.5859, 0.9063], ["O", "1a", 0.2159, 0.2647, 0.294], ["O", "1a", 0.3022, 0.7595, 0.5544], ["O", "1a", 0.3403, 0.0032, 0.9568], ["O", "1a", 0.4521, 0.373, 0.7511], ["O", "1a", 0.478, 0.6252, 0.1739], ["O", "1a", 0.574, 0.105, 0.4609], ["O", "1a", 0.7147, 0.7684, 0.8058], ["O", "1a", 0.8106, 0.2736, 0.0248], ["O", "1a", 0.8144, 0.4975, 0.4479], ["O", "1a", 0.9856, 0.1179, 0.6822], ["O", "1a", 0.9841, 0.8667, 0.2874]], "relaxed_in": "r²SCAN", "starting_structure": "a calculated one from the Materials Project"}, "values": {"sites": {"Sn1": {"isomer_shift_mm_per_s": 0.18, "quadrupole_splitting_mm_per_s": -0.85, "Vzz_1e21_V_per_m2": 10.0, "asymmetry": 0.39, "Vzz_axis": "at 79° to its shortest bond (to O)"}, "Sn2": {"isomer_shift_mm_per_s": 0.1, "quadrupole_splitting_mm_per_s": -0.58, "Vzz_1e21_V_per_m2": 6.93, "asymmetry": 0.25, "Vzz_axis": "at 52° to its shortest bond (to O)"}, "Sn3": {"isomer_shift_mm_per_s": 0.19, "quadrupole_splitting_mm_per_s": -1.24, "Vzz_1e21_V_per_m2": 14.2, "asymmetry": 0.59, "Vzz_axis": "at 87° to its shortest bond (to O)"}}, "mean_isomer_shift_mm_per_s": 0.16}, "ground_state": {"method": "r²SCAN", "program": "dft", "energy_above_hull_meV_per_atom": 40, "magnetic_order": "none"}, "notes_on_the_results": {"notes": ["By Löwdin's projections, Sn1's valence shell holds 0.83 s and 1.44 p electrons, of which the p orbital along the axis of Vzz holds 0.46 electrons, and the two across it 0.49 each on average; Sn2's valence shell holds 0.81 s and 1.46 p electrons, of which the p orbital along the axis of Vzz holds 0.47 electrons, and the two across it 0.49 each on average; Sn3's valence shell holds 0.83 s and 1.43 p electrons, of which the p orbital along the axis of Vzz holds 0.46 electrons, and the two across it 0.49 each on average. These counts move charge from anions to cations, so they compare only between sites with like neighbours, and to about 0.03 electron. In our tests an imbalance of under 0.2 electron followed the gradient poorly. In a few test crystals an s electron was worth about +3.6 mm/s of shift, and a p electron −0.4."]}, "run_times": {"this_property": ["r²SCAN single point with electric field gradients (19 atoms, 200 k-points): 16 s on 16 vCPUs (AMD EPYC).", "r²SCAN single point (19 atoms, 200 k-points): 31 s on 16 vCPUs (AMD EPYC).", "Together these used 13 vCPU-minutes."]}}